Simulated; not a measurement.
{"formula": "BaNi2InSn", "space_group": "P4/nmm", "property": "relaxed structure and formation energy", "method": {"name": "r²SCAN", "program": "dft", "known_error": "On alloys and other crystals with few anions or none in our tests, it missed measured formation enthalpies by 0.05 eV per atom and volumes by 1.5% on average. Its competing phases and elements may have used any of our builds. Put on one zero, their energies agreed within 0.13 meV per atom in nine of ten, but about one magnetic run in fifty ended in another state."}, "notes": ["A learned potential took the relaxation's first steps, and DFT finished it. No distortion of lower symmetry was looked for, except any that an order of spins or orbitals brings, so the crystal may be unstable against one.", "The values with spin–orbit coupling rest on a further run, with no atom moved. All the others leave it out.", "The hull is built from a list of measured and predicted phases of these elements, in the same method. Most of those were relaxed by a learned potential and then loosely by DFT, which in a few left the potential's cell as it was.", "In our tests the cohesive energies of 22 transition metals missed by 0.4 eV per atom on average, and a compound carries its elements' errors in proportion.", "The states at the Fermi level are averaged over about 0.1 eV.", "A label such as Ni1 counts that element's sites, in the structure's order.", "Our list of phases has no other structure of this formula, so none was compared.", "r²SCAN puts grey tin, the reference for Sn, about 0.1 eV per atom too far below white tin, the metal (against the real difference in Mehl et al., arXiv:2010.07168). So a metal's formation energy can be about 0.1 eV too high for each Sn atom, as our fit to measured intermetallics also finds, with a wide scatter. That changes its energy above the hull only where elemental Sn is a competing phase."], "values": {"formation_energy_eV_per_atom": -0.294, "energy_above_hull_meV_per_atom": 134, "cohesive_energy_eV_per_atom": 3.69, "band_gap_eV": 0.0, "states_at_fermi_level_per_eV_per_atom": 0.78, "unenhanced_sommerfeld_coefficient_mJ_per_K2_per_mol_of_atoms": 1.84, "density_g_per_cm3": 7.28, "volume_Å3_per_atom": 22.27, "magnetic_order": "none", "formation_energy_with_spin_orbit_eV_per_atom": -0.296, "band_gap_with_spin_orbit_eV": 0.0, "states_at_fermi_level_with_spin_orbit_per_eV_per_atom": 0.79, "dimensions_of_bonding": 3, "is_polar": false, "nearest_neighbours_Å": {"Ni–Sn": 2.58, "Ni–In": 2.69, "Ba–Ni": 3.44}, "neighbours": {"Ba": "8 Ni (4 at 3.44 and 4 at 3.50 Å), 4 Sn at 3.52 Å and 4 In at 3.57 Å [1 more Sn at 3.76 Å]", "Ni1": "4 Sn at 2.58 Å, 4 Ni at 3.24 Å and 4 Ba at 3.44 Å", "Ni2": "4 In at 2.69 Å, 1 Sn at 2.70 Å and 4 Ba at 3.50 Å", "In": "4 Ni at 2.69 Å, 4 In at 3.24 Å and 4 Ba at 3.57 Å [distorted cuboctahedron]", "Sn": "5 Ni (4 at 2.58 and 1 at 2.70 Å) and 4 Ba at 3.52 Å [1 more Ba at 3.76 Å]"}, "lowest_mixture_of_other_formulas": [{"formula": "BaSn", "space_group": "Cmcm", "share_of_atoms": 0.4, "formation_energy_eV_per_atom": -0.846, "structure_is_from": "the Materials Project"}, {"formula": "NiIn", "space_group": "P6/mmm", "share_of_atoms": 0.4, "formation_energy_eV_per_atom": -0.222, "structure_is_from": "the Materials Project"}, {"formula": "Ni", "share_of_atoms": 0.2}], "energy_above_that_mixture_meV_per_atom": 134}, "structure": {"origin_choice": 2, "cell": {"a": 4.579, "c": 10.621}, "sites": [["Ba", "2c", 0.25, 0.25, 0.2418], ["Ni", "2a", 0.75, 0.25, 0], ["Ni", "2c", 0.25, 0.25, 0.6332], ["In", "2b", 0.75, 0.25, 0.5], ["Sn", "2c", 0.25, 0.25, 0.8876]], "relaxed_in": "r²SCAN", "before_relaxation": {"source": "a calculated one from the Open Quantum Materials Database", "space_group": "P4/nmm", "origin_choice": 2, "cell": {"a": 4.623, "c": 10.622}, "sites": [["Ba", "2c", 0.25, 0.25, 0.2411], ["Ni", "2a", 0.75, 0.25, 0], ["Ni", "2c", 0.25, 0.25, 0.6331], ["In", "2b", 0.75, 0.25, 0.5], ["Sn", "2c", 0.25, 0.25, 0.8867]]}}, "notes_on_the_results": {"notes": ["The formation energy is relative to bcc Ba, ferromagnetic fcc Ni, tetragonal In and grey Sn.", "No lower state came from starting with parallel or opposed spins."]}, "run_times": {"relaxation_and_ground_state": ["The learned potential PET-OMat, first guess at the structure, which DFT may not use (10 atoms): 8 s on 4 vCPUs (Intel Xeon).", "r²SCAN single point, 9 runs: from 9 s (10 atoms, 144 k-points, light settings) to 47 s (10 atoms, 144 k-points, spin-polarised, light settings) on 4 vCPUs (AMD EPYC), summing to 3.4 min.", "r²SCAN single point, 2 runs (20 atoms, 72 k-points, spin-polarised, light settings): 13 to 22 s each on 16 vCPUs (AMD EPYC).", "r²SCAN relaxation (10 atoms, 192 k-points, 6 steps): 12 s on 16 vCPUs (AMD EPYC).", "r²SCAN single point with band energies (10 atoms, 196 k-points, bands at 121 k-points): 11 s on 16 vCPUs (AMD EPYC).", "r²SCAN single point with density of states (10 atoms, 147 k-points, 1,176-point k-mesh for the density of states): 8 s on 16 vCPUs (AMD EPYC).", "r²SCAN+SOC single point with density of states (10 atoms, 147 k-points, 1,176-point k-mesh for the density of states): 34 s on 16 vCPUs (AMD EPYC).", "Together these used 41 vCPU-minutes."]}}